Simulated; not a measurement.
{"formula": "KMnCrCl6", "space_group": "P-31c", "property": "refractive index and optical absorption", "method": {"name": "r²SCAN+U+rVV10 by independent particles, moved to HSE06's gap, without excitons, local fields, phonons or spin–orbit coupling", "program": "dft", "known_error": "We have no test on magnets, and in our tests on 54 other crystals with direct gaps over 1.2 eV, it missed the refractive index measured below the gap by 3% on average."}, "notes": ["In a magnet one shift for all transitions is crude, and those within an ion's own shell, which colour many such crystals, are missing.", "The onsets share the error of HSE06's gap. In our tests on 44 magnetic insulators of 3d metals, HSE06 missed the measured gap, mostly an edge of absorption, by 0.7 eV on average, and was usually too wide.", "Coordinates of k are in the reciprocal axes of the conventional cell.", "The remaining notes are on the crystal's structure and ground state.", "In our tests on five chlorides and bromides, the gap in r²SCAN with a U was up to 1.5 eV too narrow.", "r²SCAN+U+rVV10 can choose the wrong magnetic order, or give one to a crystal that really has none."], "caution": "The crystal's structure or ground state is in some doubt; see the notes after the results.", "values": {"refractive_index_at_long_wavelengths": 1.76, "electronic_permittivity": 3.1, "refractive_index_at_589_nm": 1.8, "refractive_index_at_589_nm_by_polarisation": {"across c": 1.81, "along c": 1.78}, "birefringence_at_long_wavelengths": 0.028, "birefringence_at_589_nm": 0.034, "abbe_number": 25, "onset_of_direct_absorption_at_1_per_μm_eV": 3.43, "onset_above_band_gap_eV": 0.07, "onset_of_direct_absorption_at_10_per_μm_eV": 5.07, "direct_absorption_at_589_nm_per_μm": 0, "efficiency_of_an_ideal_solar_cell_0.5_μm_thick_by_direct_absorption_percent": 1.0}, "structure": {"cell": {"a": 6.36, "c": 13.467}, "sites": [["K", "2b", 0, 0, 0], ["Mn", "2c", "1/3", "2/3", 0.25], ["Cr", "2d", "2/3", "1/3", 0.25], ["Cl", "12i", 0.0201, 0.377, 0.6479]], "relaxed_in": "r²SCAN+U+rVV10 (U = 1.7 eV on Mn and 1 eV on Cr)", "starting_structure": "a calculated one from the Alexandria database"}, "ground_state": {"method": "r²SCAN+U+rVV10", "program": "dft", "energy_above_hull_meV_per_atom": 18, "magnetic_order": "ferromagnetic", "kind_of_order_is_decided_in_this_method": false}, "notes_on_the_results": {"notes": ["Every transition is moved up by 1.08 eV, which makes the least direct gap 3.36 eV, as in HSE06. That is also its band gap.", "The transition across r²SCAN+U+rVV10's least direct gap, at a point near k = (0.66, −0.32, 0.26), is forbidden or nearly so: its Kane energy 2|p|²/m is under 0.01 eV. The first transition at that point whose mean Kane energy is 1 eV or more lies 1.98 eV higher.", "The polarisations' onsets lie close together: their spread, from where one reaches 1 per μm to where all do, is 0.01 eV.", "Up to 10 eV, the mean ε₂, smoothed by 0.1 eV, has 8 peaks, of which the lowest in energy and the most prominent are 0.30 at 3.5 eV, 2.1 at 5.2 eV, 2.3 at 6.6 eV and 2.5 at 8.4 eV.", "The remaining notes are on the crystal's structure and ground state.", "The magnetic order is undecided, since the lowest states are too close to rank with confidence."]}, "run_times": {"this_property": ["HSE06 single point with band energies (18 atoms, 32 k-points, bands at 2 k-points, spin-polarised): 87 s on 16 vCPUs (Intel Xeon).", "r²SCAN+U+rVV10 single point with independent-particle optics (18 atoms, 96 k-points, 193 bands, k·p interpolation between the k-points, spin-polarised): 58 s on 16 vCPUs (AMD EPYC).", "r²SCAN+U+rVV10 single point with independent-particle optics (18 atoms, 96 k-points, 1 k-point for the optics, 52 empty bands, spin-polarised): 48 s on 16 vCPUs (AMD EPYC).", "Together these used 51 vCPU-minutes."]}}